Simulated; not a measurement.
{"formula": "Nb3Si", "space_group": "I-4", "property": "plasma frequency and Fermi velocity", "method": {"name": "r²SCAN", "program": "The DFT code and BoltzTraP2 26.3.1", "known_error": "In our tests on 28 metals, its plasma frequencies missed the measured ones by 13% in the median and were mostly too high, most of all in the magnets Fe and FeSn, at 1.7 and 2.6 times the measured."}, "notes": ["BoltzTraP2 interpolated the bands from 791 irreducible k-points. The sums over the Fermi surface are at 300 K, without spin–orbit coupling. The plasma frequency is Drude's, unscreened. All electrons are taken to have one mean free path λ, which isn't calculated. Correlations that make electrons heavier are left out."], "caution": "The crystal's structure or ground state is in some doubt; see the notes after the results.", "values": {"plasma_frequency_eV": 1.56, "rms_fermi_velocity_1e5_m_per_s": 1.58, "resistivity_times_mean_free_path_1e-16_ohm_m2": 35.1, "lowest_plasma_frequency_eV": 1.32, "highest_plasma_frequency_eV": 1.66, "resistivity_times_mean_free_path_along_best_axis_1e-16_ohm_m2": 31.2, "resistivity_times_mean_free_path_along_worst_axis_1e-16_ohm_m2": 46.9}, "structure": {"cell": {"a": 10.294, "c": 5.145}, "sites": [["Nb", "8g", 0.0142, 0.1428, 0.2359], ["Nb", "8g", 0.0823, 0.5968, 0.0125], ["Nb", "8g", 0.1924, 0.7166, 0.4962], ["Si", "8g", 0.0264, 0.2086, 0.7324]], "relaxed_in": "r²SCAN", "starting_structure": "a calculated one from the Materials Project"}, "ground_state": {"method": "r²SCAN", "program": "dft", "energy_above_hull_meV_per_atom": 47, "magnetic_order": "none"}, "notes_on_the_results": {"notes": ["The plasma frequency is 1.66 eV in the ab plane and 1.32 along c, with a root mean square of 1.56.", "The resistivity times λ is 31.2 × 10⁻¹⁶ Ω m² in the ab plane and 46.9 along c, with a harmonic mean of 35.1.", "The remaining notes are on the crystal's structure and ground state.", "Another structure of this formula, a measured one (COD 2106741) in space group P4_2/n, lies 36 meV per atom below the crystal."]}, "run_times": {"this_property": ["r²SCAN single point with band energies, 7 runs (16 atoms, 160 k-points): from 13 s (bands at 50 k-points) to 3.4 min (bands at 791 k-points) on 16 vCPUs, summing to 7.7 min.", "BoltzTraP2, band interpolation and Boltzmann transport, 4 runs (16 atoms): from 3 s (8 bands, 50 irreducible k-points) to 5 s (9 bands, 791 irreducible k-points) on 4 vCPUs (Intel Xeon), summing to 14 s.", "Together these used 2.1 vCPU-hours."]}}